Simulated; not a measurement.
{"material": "amorphous Si₈₀La₂₀ oxynitride with 53% N", "family": "silicate glasses and oxynitrides", "design": {"base": "Si", "second": "La", "second_percent": 20, "third": null, "third_percent": 0, "fourth": null, "fourth_percent": 0, "nitrogen": 53}, "nominal_atomic_percent": {"La": 7.99, "N": 31.82, "O": 28.21, "Si": 31.97}, "method": "One cell of this glass, which learned potentials quenched from the melt and DFT then relaxed. One cell's values scatter about the glass's. Springs kept the hot anions from pairing. So fast a quench leaves more disorder than a real glass has, and the composition may really crystallise or unmix. VASP then calculated the cells in r²SCAN+rVV10 at one k-point, without spin. A cell counts as relaxed if no force is over 0.15 eV/Å. A learned potential proposes how the ions follow a strain or a field, and directions in which it slides are pinned. That can leave one cell's modulus a fifth too high. The moduli are Voigt's averages, an upper bound. Neighbours are counted within 1.32 times the cation's usual distance to its three nearest anions, and their means are over the cations. The mean bond length averages each kind of bond's median. The formation energy is from the elements' crystals and molecules, whose runs had their own cutoff and k-meshes, with no correction. The electrons' responses are plain r²SCAN's. The spectrum is of independent electrons on a finer mesh, with the empty bands raised by HSE06's shift. Tauc's line is fitted where α is 30,000 to 200,000 per cm, and no gap is given where it ends well below the cells' lowest transitions. The index is at 633 nm, from ε∞ in a finite field, with that spectrum's dispersion.", "check_against_measurements": {"summary": "Against measurements on dense films and bulk glasses of oxides and oxynitrides, this method's mean error, and its root-mean-square error in a change, were: density 1% low and 5% (45 cases); Young's modulus 18% low and 21% (29 cases); index 1% high and 3% (34 cases); dielectric constant κ 3% low and 37% (76 cases); Tauc gap 13% low and 23% (31 cases, and 1 with no value). Over amorphous materials of all sorts, they were 1% high and 2% for 50 bond lengths, and 1% high and 13% for 53 coordination numbers. No formation energy or thermal conductivity was compared.", "properties": {"density": {"bar": "met", "least_change_taken_as_resolved": "12%"}, "Young's modulus": {"bar": "missed, with an error in a change of 21% (23% among films), against a bar of 11% and 64% for predicting no change", "least_change_taken_as_resolved": "26%"}, "refractive index": {"bar": "missed, with an error in a change of 4.1% among films, against a bar of 3.5% and 19% for predicting no change", "least_change_taken_as_resolved": "7%"}, "dielectric constant κ": {"bar": "missed, with an error in a change of 37% (45% among films), against a bar of 15% and 90% for predicting no change", "least_change_taken_as_resolved": "45%"}, "Tauc gap": {"bar": "missed, with an error in a change of 23%, against a bar of 9% and 39% for predicting no change", "least_change_taken_as_resolved": "26%"}, "mean bond length": {"bar": "missed, with an error in a change of 2.7% among films, against a bar of 2% and 22% for predicting no change", "least_change_taken_as_resolved": "4%"}, "mean coordination number": {"bar": "missed, with an error in a change of 13% (15% among films), against a bar of 10% and 69% for predicting no change", "least_change_taken_as_resolved": "17%"}}}, "atoms_in_the_cell": {"La": 8, "N": 32, "O": 28, "Si": 32}, "density_g_per_cm3": 3.629, "youngs_modulus_gpa": 110.864, "mean_coordination": 4.425, "mean_bond_length_angstrom": 1.943, "formation_energy_ev_per_atom": -2.059, "bulk_modulus_gpa": 83.113, "shear_modulus_gpa": 43.385, "failures": [], "structure_from_the_learned_potential": {"cubic_cell_side_angstrom": 10.972, "positions_angstrom": {"La": [[7.904, 0.366, 2.401], [10.363, 8.218, 0.478], [2.986, 1.713, 10.21], [4.981, 10.269, 4.922], [3.728, 8.28, 0.245], [9.632, 7.356, 7.725], [2.445, 2.993, 6.262], [6.197, 5.141, 7.389]], "N": [[1.874, 0.005, 9.106], [2.696, 4.172, 10.389], [6.589, 1.288, 6.961], [4.137, 2.927, 1.434], [6.991, 4.333, 5.189], [3.887, 0.663, 7.288], [0.376, 4.264, 7.189], [0.889, 8.871, 4.33], [7.585, 7.142, 1.165], [3.443, 8.827, 8.379], [10.334, 10.297, 2.24], [10.155, 6.266, 5.466], [5.086, 7.863, 2.347], [10.842, 2.131, 9.018], [5.788, 8.091, 9.89], [2.466, 2.517, 3.871], [6.967, 9.216, 3.809], [7.609, 6.009, 9.435], [2.632, 6.907, 3.009], [6.682, 1.883, 0.955], [9.782, 1.738, 0.827], [3.342, 8.808, 4.828], [1.636, 1.022, 1.25], [8.808, 4.459, 0.655], [0.598, 8.432, 9.1], [8.176, 1.266, 9.434], [1.436, 6.687, 0.394], [1.944, 4.553, 2.065], [8.598, 5.525, 3.245], [5.411, 2.656, 3.559], [10.539, 10.717, 10.558], [2.297, 9.359, 1.974]], "O": [[10.411, 10.633, 7.956], [6.463, 4.576, 1.816], [4.163, 5.691, 1.219], [6.99, 9.695, 1.25], [10.949, 6.558, 2.619], [6.765, 3.515, 9.796], [2.415, 6.354, 8.913], [9.018, 3.986, 8.731], [9.358, 10.27, 4.744], [8.687, 8.285, 9.87], [4.569, 3.995, 6.003], [3.904, 0.49, 2.889], [4.792, 5.374, 3.824], [5.797, 9.869, 7.753], [8.362, 2.932, 2.96], [10.807, 3.292, 2.631], [5.486, 7.216, 7.283], [0.178, 4.956, 9.723], [3.84, 10.73, 0.364], [5.492, 1.185, 9.459], [9.588, 3.686, 5.139], [1.041, 4.437, 4.67], [8.225, 8.366, 6.266], [9.286, 1.64, 6.877], [1.795, 10.073, 6.646], [1.558, 7.544, 6.742], [9.378, 8.157, 3.709], [0.869, 1.464, 6.396]], "Si": [[0.452, 10.133, 9.181], [2.862, 10.875, 1.651], [10.754, 1.205, 7.479], [1.682, 5.505, 10.133], [0.072, 0.453, 1.161], [2.388, 8.54, 3.401], [2.018, 7.8, 8.315], [5.436, 0.524, 7.907], [10.487, 9.586, 3.737], [8.106, 4.524, 9.997], [1.316, 3.587, 3.276], [4.283, 6.441, 2.722], [10.74, 4.701, 5.705], [1.471, 6.174, 2.006], [9.778, 1.269, 10.126], [3.821, 2.156, 2.999], [10.663, 3.834, 8.629], [6.646, 8.416, 2.187], [7.82, 5.513, 1.709], [9.84, 6.537, 3.856], [1.882, 8.784, 5.715], [5.851, 3.055, 1.85], [5.196, 8.417, 8.339], [8.324, 4.095, 4.23], [9.485, 3.193, 1.7], [5.439, 4.071, 4.615], [2.829, 10.441, 7.857], [6.747, 1.908, 10.264], [8.282, 8.972, 4.811], [7.306, 7.456, 10.314], [3.249, 4.329, 0.986], [7.991, 1.4, 7.733]]}}, "structure_relaxed_by_dft": {"cubic_cell_side_angstrom": 10.996, "positions_angstrom": {"La": [[7.934, 0.387, 2.427], [10.365, 8.236, 0.491], [3.03, 1.697, 10.22], [5.029, 10.164, 4.977], [3.728, 8.294, 0.266], [9.694, 7.397, 7.722], [2.437, 3.021, 6.259], [6.209, 5.15, 7.407]], "N": [[1.87, 0.001, 9.146], [2.717, 4.188, 10.398], [6.6, 1.271, 6.974], [4.151, 2.924, 1.436], [7.0, 4.359, 5.188], [3.876, 0.716, 7.39], [0.361, 4.292, 7.196], [0.887, 8.91, 4.342], [7.607, 7.155, 1.154], [3.447, 8.844, 8.404], [10.364, 10.328, 2.234], [10.176, 6.288, 5.464], [5.122, 7.866, 2.364], [10.847, 2.142, 9.019], [5.796, 8.13, 9.932], [2.48, 2.541, 3.876], [6.988, 9.214, 3.822], [7.573, 6.012, 9.458], [2.645, 6.924, 2.977], [6.713, 1.892, 0.965], [9.803, 1.749, 0.827], [3.329, 8.789, 4.833], [1.643, 1.029, 1.257], [8.817, 4.466, 0.645], [0.609, 8.458, 9.148], [8.193, 1.266, 9.456], [1.413, 6.693, 0.382], [1.946, 4.555, 2.05], [8.623, 5.544, 3.238], [5.43, 2.653, 3.564], [10.555, 10.751, 10.583], [2.295, 9.379, 1.984]], "O": [[10.445, 10.655, 7.975], [6.476, 4.587, 1.826], [4.169, 5.699, 1.218], [7.056, 9.721, 1.278], [10.989, 6.597, 2.623], [6.78, 3.506, 9.807], [2.39, 6.366, 8.921], [9.029, 4.021, 8.741], [9.372, 10.314, 4.72], [8.713, 8.272, 9.879], [4.589, 3.956, 6.021], [3.893, 0.481, 2.914], [4.773, 5.363, 3.834], [5.778, 9.89, 7.765], [8.379, 2.952, 2.964], [10.823, 3.303, 2.639], [5.5, 7.25, 7.311], [0.18, 4.946, 9.743], [3.852, 10.748, 0.387], [5.519, 1.176, 9.499], [9.598, 3.705, 5.148], [1.029, 4.446, 4.661], [8.289, 8.418, 6.275], [9.298, 1.618, 6.876], [1.844, 10.116, 6.653], [1.529, 7.595, 6.773], [9.407, 8.182, 3.705], [0.881, 1.467, 6.421]], "Si": [[0.448, 10.157, 9.218], [2.854, 10.901, 1.667], [10.772, 1.209, 7.491], [1.677, 5.509, 10.153], [0.076, 0.464, 1.157], [2.382, 8.545, 3.402], [2.015, 7.83, 8.348], [5.447, 0.53, 7.937], [10.519, 9.629, 3.729], [8.106, 4.538, 10.011], [1.318, 3.59, 3.267], [4.299, 6.446, 2.726], [10.757, 4.718, 5.705], [1.477, 6.178, 1.994], [9.795, 1.278, 10.146], [3.835, 2.152, 3.011], [10.67, 3.845, 8.632], [6.684, 8.427, 2.194], [7.837, 5.522, 1.702], [9.864, 6.554, 3.848], [1.878, 8.819, 5.726], [5.87, 3.06, 1.859], [5.199, 8.438, 8.379], [8.337, 4.118, 4.233], [9.506, 3.207, 1.698], [5.451, 4.067, 4.62], [2.836, 10.48, 7.9], [6.775, 1.905, 10.298], [8.316, 8.999, 4.806], [7.312, 7.467, 10.33], [3.268, 4.327, 0.98], [8.007, 1.374, 7.744]]}}, "run_times": ["melt and quench on the learned potential PET-MAD-S 1.6 (with VASP's single points, to correct its pressure), 6 runs (100 to 103 atoms): 5,993 to 6,325 s each on 4 vCPUs (AMD EPYC).", "r²SCAN+rVV10 relaxation in VASP, 6 runs (100 to 103 atoms): 364 to 2,814 s each on 16 vCPUs (AMD EPYC).", "r²SCAN response to a field in VASP, 4 runs (100 to 103 atoms): 967 to 2,164 s each on 16 vCPUs (AMD EPYC, Intel Xeon).", "r²SCAN+rVV10 force constants in VASP, 4 runs (100 to 103 atoms): 738 to 832 s each on 16 vCPUs (AMD EPYC).", "r²SCAN+rVV10 elastic constants in VASP, 6 runs (100 to 103 atoms): 873 to 1,405 s each on 16 vCPUs (AMD EPYC).", "HSE06 levels in VASP, 4 runs (100 to 103 atoms): 152 to 293 s each on 16 vCPUs (AMD EPYC).", "r²SCAN optical spectrum in VASP, 4 runs (100 to 103 atoms): 638 to 772 s each on 16 vCPUs (AMD EPYC)."]}